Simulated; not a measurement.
{"formula": "Ni2PdF6", "space_group": "P4_2/mnm", "property": "electric field gradients and quadrupole couplings", "method": {"name": "r²SCAN+U (U = 2.4 eV on Ni)", "program": "our DFT code", "known_error": "In our tests on 74 crystals, none a known magnet or with a U, 83 quadrupole couplings lay typically 10% from the measured ones, but small ones can be far off, and in four salts with nearly degenerate d orbitals Fe's Mössbauer splittings were mostly 1.6 to 3 times too large."}, "notes": ["The gradients are for atoms at rest. Vzz is the tensor's principal value of largest size. A coupling is the size of eQVzz/h, for the isotope's tabulated quadrupole moment Q (Stone, IAEA, INDC(NDS)-0833, 2021). A site's number counts its element's sites in the structure's order.", "The gradient at Ni is less sure than the known error says. In our repeats of gradients over 0.3 × 10²¹ V/m² that passed our other checks, our DFT code's and VASP's sizes differed by over a quarter at 17 of 48 sites of Ni and 12 of 44 of Ir, against 4% of all others.", "The gradients are those of the magnetic state, whose order, uneven filling of the orbitals or slight distortion can give a site a gradient or an asymmetry that the structure's symmetry forbids. Where it makes a site's atoms differ, the largest is given. An NQR line leaves out the hyperfine field of that order, which would split it.", "The remaining notes are on the crystal's structure and ground state.", "r²SCAN+U can choose the wrong magnetic order, or give one to a crystal that really has none."], "caution": "The crystal's structure or ground state is in some doubt; see the notes after the results.", "structure": {"cell": {"a": 4.788, "c": 9.483}, "sites": [["Ni", "4e", 0, 0, 0.3327], ["Pd", "2a", 0, 0, 0], ["F", "4f", 0.3166, 0.3166, 0], ["F", "8j", 0.296, 0.296, 0.3226]], "relaxed_in": "r²SCAN+U (U = 2.4 eV on Ni)", "starting_structure": "a calculated one from the Alexandria database"}, "values": {"sites": {"Ni": {"Vzz_1e21_V_per_m2": -0.77, "asymmetry": 0.07, "Vzz_axis": "at right angles to c (towards a neighbouring F)", "isotope": "61Ni", "quadrupole_coupling_size_MHz": 3.0, "highest_NQR_line_MHz": 1.5}, "Pd": {"Vzz_1e21_V_per_m2": null}, "F1": {"Vzz_1e21_V_per_m2": -9.76, "asymmetry": 0.39}, "F2": {"Vzz_1e21_V_per_m2": -10.3, "asymmetry": 0.47}}}, "ground_state": {"method": "r²SCAN+U", "program": "our DFT code", "energy_above_hull_meV_per_atom": 16, "magnetic_order": "antiferromagnetic"}, "notes_on_the_results": {"notes": ["In 10²¹ V/m², Vzz comes out as −3.06 (asymmetry 0.32) at Pd. That isn't given as a value, since it's what is left of large parts that cancel, on which our codes have disagreed.", "Among the atoms of Ni, Vzz lies along 2 different directions.", "By Löwdin's projections, Ni's d orbitals hold 8.18 electrons, and dxy + dx²−y² − (dxz + dyz)/2 − dz² is 0.00, with z along the axis of Vzz. These counts move charge from anions to cations, so they compare only between sites with like neighbours, and to about 0.03 electron. A positive imbalance makes Vzz more positive, but uneven p orbitals, which aren't counted, often outweigh it.", "The remaining notes are on the crystal's structure and ground state.", "The crystal has moments on Pd, which has no U, and in our tests on such compounds the gap in r²SCAN+U was typically a third of HSE06's."]}, "run_times": {"this_property": ["Our DFT code, r²SCAN+U single point with electric field gradients (18 atoms, 192 k-points, spin-polarised): 32 s on 16 vCPUs (AMD EPYC).", "Our DFT code, r²SCAN+U single point (18 atoms, 192 k-points, spin-polarised): 32 s on 16 vCPUs (AMD EPYC).", "Together these used 17 vCPU-minutes."]}}